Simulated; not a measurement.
{"material": "amorphous SiO₂/largely crystalline HfO₂ with an oxide layer of 75% Sr and 25% Ba", "family": "dipole layers between amorphous silica and largely crystalline hafnia", "design": {"dopant": "Ba", "codopant": "Sr", "share": 75}, "added_cations_1e14_per_cm2": {"Ba": 1.81, "Sr": 5.44}, "method": "Learned potentials made this structure. NEP89 quenched the two films, and PET-MAD relaxed them, and then, with every mass set to 25 u, melted the middle of the stack at 5000 K, held it at 3200 K for 4.5 ps, cooled it to 1400 K in 9 ps and then to 100 K, and relaxed it. r²SCAN at 500 eV (PAW, Γ point, dipole correction) then relaxed it for up to 12 steps, towards 0.12 eV/Å. Atoms tagged 0 stayed where the potentials put them, and those tagged 2 moved as one body. The undoped stacks' and crystalline oxides' values were calculated beforehand in the DFT code, with the same PAW files. A threshold shift is the vacuum step of a blank, which is the same stack with a layer of HfO₂, less this stack's.", "check_against_measurements": "This method missed its check: for six elements, differences between mean shifts were 0.32 V off, where 0.25 was allowed and predicting no change gives 0.44. That supports a large change's direction, and not its size. The other quantities are unchecked. No measured shift was compared for Ba. Measured with Sr alone, in other stacks: the most negative of five caps of unknown dose (Kirsch et al., Applied Physics Letters, 2008), whose shifts were 0.25 to 0.6 V in size (Sivasubramani et al., VLSI Symposium 2007).", "limits": "There is no silicon channel, gate metal or fixed charge, and the layer was put at the interface by hand. The potentials have no explicit long-range electrostatics. PET-MAD's energies favour large dipoles more than r²SCAN's do, so it probably exaggerates differences between layers. The slab's free faces can set its gap. The melt's height is fixed by an assumed volume for each oxide, which the added thickness mostly repeats.", "note": "This is one small glass. Its step scatters from glass to glass by 0.6 to 1.2 V, depending on the layer, so only the mean of many is a prediction. A state's shares are as the DFT code divides it among the atoms, and another division would give other shares.", "zero_of_the_shifts": "The blank only adds HfO₂ to HfO₂, which should shift nothing, yet its vacuum step lies 0.26 ± 0.05 V from that of the stack with no layer, for an unknown cause. So the zero of these shifts is unsure by about that much, and those from the blank were mostly more negative than the measured ones.", "threshold_shift_of_all_cells_V": {"mean": -1.08, "standard_error": 0.088, "cells": 127, "mean_from_the_stack_with_no_layer": -0.823}, "r2SCAN": {"vacuum_step_hafnia_less_silica_eV": 0.119, "slab_gap_eV": 3.757, "highest_filled_state_shares": {"O": 0.95, "Si": 0.0, "Hf": 0.04, "Ba": 0.0, "Sr": 0.0}, "lowest_empty_state_shares": {"O": 0.65, "Si": 0.25, "Hf": 0.01, "Ba": 0.02, "Sr": 0.08}, "threshold_shift_V": -1.003, "largest_force_left_eV_per_angstrom": 0.243, "dopants": {"Ba": {"effective_coordination_number": 4.97, "oxygen_bond_angstrom": 2.728, "share_of_its_oxygens_on_Si": 0.7, "share_of_its_oxygens_on_Hf": 0.4}, "Sr": {"effective_coordination_number": 5.63, "oxygen_bond_angstrom": 2.579, "share_of_its_oxygens_on_Si": 0.52, "share_of_its_oxygens_on_Hf": 0.61}}, "Si_O_Si_bridges": 40, "oxygens_on_one_Si": 16, "O_O_bonds": 0}, "structure_from_the_learned_potentials": {"cell_angstrom": [10.5, 10.5, 29.0], "elements": "O Si O O O O Si O O O Si O O Si O O Si Si Si O O Si O O O Si Si O Si O O O Si O O Si Si O O Si O Si O Si O O O O Si Si O O Si O O Si O O Si O O O O O O O Si O O O Si O O O Hf O O O O O Hf O O Hf O O Hf O O O Hf O O O Hf O O O Hf O Hf O O O O O O O O O O O Hf O O Hf Hf Hf O O Hf O O Hf Hf Hf Hf Hf Hf Hf O O O Hf Hf Hf O O O O O O Hf O Ba O O Sr O Sr Sr Sr O Sr O Sr O Ba O O", "tags": "0100100010110011011101001011001101001001100010000001001000010111011011111122122211121122122121122121112221121222221121222221212221111111211112121111111111111111", "positions_angstrom": [[7.891, 5.193, 6.205], [9.327, 1.354, 10.385], [6.822, 0.282, 7.934], [1.609, 0.13, 7.885], [2.169, 0.987, 9.985], [0.536, 1.276, 5.764], [8.693, 3.921, 6.869], [8.406, 7.182, 7.906], [0.273, 3.357, 13.435], [0.491, 7.145, 7.798], [8.757, 4.834, 9.994], [7.93, 1.964, 9.737], [2.058, 3.404, 5.255], [9.74, 7.282, 8.845], [9.729, 6.154, 9.955], [4.958, 5.26, 9.453], [4.563, 2.6, 8.143], [0.364, 3.294, 11.876], [5.693, 0.246, 15.159], [7.39, 5.096, 10.756], [5.439, 8.671, 7.638], [8.426, 9.036, 10.662], [3.94, 5.146, 5.116], [1.858, 6.798, 5.525], [4.093, 0.127, 15.009], [4.308, 0.776, 5.815], [2.415, 5.434, 11.444], [8.093, 8.144, 11.912], [6.03, 9.64, 8.788], [7.02, 7.79, 5.732], [2.399, 6.047, 9.894], [4.827, 10.44, 9.683], [7.302, 1.797, 8.201], [9.725, 8.675, 9.675], [4.41, 7.724, 5.37], [0.564, 7.515, 6.202], [6.466, 2.75, 16.793], [9.622, 7.086, 5.574], [4.414, 2.258, 5.066], [3.803, 1.051, 10.392], [9.584, 3.914, 11.051], [1.221, 1.483, 8.687], [6.127, 2.892, 8.241], [3.434, 6.524, 5.852], [6.134, 1.85, 15.431], [3.928, 3.719, 7.189], [5.436, 10.142, 5.457], [4.317, 1.161, 7.406], [8.194, 6.815, 6.326], [3.628, 3.622, 5.6], [8.135, 2.38, 6.917], [1.46, 9.004, 12.227], [0.884, 2.815, 6.184], [3.536, 6.479, 7.462], [10.165, 1.31, 8.993], [1.424, 10.497, 6.263], [8.848, 4.271, 8.43], [2.868, 0.084, 5.527], [5.616, 8.594, 6.021], [0.003, 1.739, 11.441], [0.703, 9.109, 5.944], [8.015, 3.227, 16.718], [4.039, 1.275, 11.914], [7.051, 8.907, 9.781], [10.112, 3.799, 6.096], [4.029, 2.503, 9.633], [3.871, 6.339, 9.084], [1.507, 2.741, 7.7], [4.21, 7.782, 9.763], [1.371, 6.355, 12.326], [1.103, 7.755, 13.174], [1.736, 3.921, 11.278], [3.043, 0.771, 20.304], [5.881, 1.63, 17.921], [10.121, 0.624, 22.404], [8.374, 10.007, 22.118], [10.15, 0.755, 20.346], [6.622, 9.685, 23.929], [8.372, 7.284, 21.926], [8.369, 2.034, 21.918], [6.756, 10.104, 18.265], [8.524, 0.728, 18.15], [3.947, 3.321, 19.372], [4.87, 8.538, 23.507], [1.036, 5.033, 18.295], [5.682, 4.161, 17.194], [1.37, 8.54, 23.51], [1.37, 4.761, 22.12], [8.642, 8.396, 15.876], [4.87, 10.008, 22.115], [8.37, 3.285, 23.504], [6.603, 3.273, 19.826], [8.371, 4.759, 22.118], [10.339, 8.382, 19.633], [8.484, 6.99, 19.765], [3.122, 1.992, 23.874], [3.125, 7.244, 23.882], [4.911, 6.681, 18.263], [6.621, 5.873, 22.409], [1.233, 7.655, 17.475], [9.813, 4.389, 17.41], [1.797, 7.832, 14.649], [4.868, 4.76, 22.119], [6.617, 7.245, 23.877], [6.62, 1.993, 23.872], [3.21, 6.068, 20.234], [2.635, 8.485, 19.568], [4.867, 7.285, 21.922], [0.361, 10.052, 15.682], [4.868, 2.034, 21.918], [10.117, 1.991, 23.877], [1.37, 10.009, 22.117], [3.12, 0.624, 22.403], [1.367, 7.287, 21.928], [10.174, 5.972, 20.364], [10.27, 0.841, 17.032], [8.372, 8.537, 23.508], [4.518, 7.777, 19.83], [3.119, 9.686, 23.93], [1.367, 2.036, 21.92], [4.869, 3.285, 23.504], [10.122, 9.684, 23.933], [10.118, 7.242, 23.886], [1.311, 6.723, 19.334], [10.12, 5.875, 22.412], [8.306, 2.075, 19.812], [1.369, 3.287, 23.506], [6.622, 0.622, 22.402], [3.119, 5.875, 22.411], [7.973, 8.551, 13.996], [4.922, 9.665, 19.041], [1.328, 0.354, 18.152], [6.693, 0.65, 20.269], [5.343, 4.726, 19.117], [4.85, 1.595, 19.787], [1.122, 9.88, 19.864], [6.62, 4.433, 23.932], [6.548, 6.122, 20.292], [7.435, 8.354, 18.763], [9.604, 3.317, 19.186], [8.482, 5.81, 18.201], [10.12, 4.432, 23.934], [0.089, 7.768, 15.864], [3.118, 4.433, 23.934], [8.948, 5.049, 13.769], [8.763, 0.031, 11.099], [6.683, 10.099, 14.017], [5.833, 6.971, 11.403], [10.01, 7.695, 13.688], [6.856, 6.812, 16.672], [5.388, 3.709, 11.204], [1.502, 2.966, 19.631], [0.248, 2.661, 16.682], [2.022, 8.718, 9.946], [6.93, 6.964, 14.12], [3.058, 9.26, 16.854], [3.883, 5.378, 12.069], [2.022, 0.713, 13.626], [9.97, 5.812, 15.906], [6.053, 9.744, 16.451]]}, "structure_after_r2SCAN": {"cell_angstrom": [10.5, 10.5, 29.0], "elements": "O Si O O O O Si O O O Si O O Si O O Si Si Si O O Si O O O Si Si O Si O O O Si O O Si Si O O Si O Si O Si O O O O Si Si O O Si O O Si O O Si O O O O O O O Si O O O Si O O O Hf O O O O O Hf O O Hf O O Hf O O O Hf O O O Hf O O O Hf O Hf O O O O O O O O O O O Hf O O Hf Hf Hf O O Hf O O Hf Hf Hf Hf Hf Hf Hf O O O Hf Hf Hf O O O O O O Hf O Ba O O Sr O Sr Sr Sr O Sr O Sr O Ba O O", "tags": "0100100010110011011101001011001101001001100010000001001000010111011011111122122211121122122121122121112221121222221121222221212221111111211112121111111111111111", "positions_angstrom": [[7.891, 5.193, 6.205], [9.333, 1.333, 10.354], [6.822, 0.282, 7.934], [1.609, 0.13, 7.885], [2.18, 0.999, 9.969], [0.536, 1.276, 5.764], [8.693, 3.921, 6.869], [8.406, 7.182, 7.906], [0.476, 3.287, 13.355], [0.491, 7.145, 7.798], [8.78, 4.814, 10.002], [7.941, 1.962, 9.725], [2.058, 3.404, 5.255], [9.74, 7.282, 8.845], [9.727, 6.152, 9.951], [4.934, 5.18, 9.431], [4.563, 2.6, 8.143], [0.454, 3.239, 11.794], [5.844, -0.005, 15.197], [7.409, 5.056, 10.762], [5.439, 8.671, 7.638], [8.44, 9.03, 10.648], [3.94, 5.146, 5.116], [1.858, 6.798, 5.525], [4.236, -0.031, 15.111], [4.308, 0.776, 5.815], [2.44, 5.424, 11.407], [8.163, 8.086, 11.868], [6.03, 9.64, 8.788], [7.02, 7.79, 5.732], [2.418, 6.096, 9.885], [4.821, 10.429, 9.69], [7.302, 1.797, 8.201], [9.734, 8.684, 9.653], [4.41, 7.724, 5.37], [0.564, 7.515, 6.202], [6.931, 2.324, 16.774], [9.622, 7.086, 5.574], [4.414, 2.258, 5.066], [3.803, 1.059, 10.402], [9.644, 3.9, 11.036], [1.221, 1.483, 8.687], [6.127, 2.892, 8.241], [3.434, 6.524, 5.852], [6.414, 1.543, 15.421], [3.928, 3.719, 7.189], [5.436, 10.142, 5.457], [4.317, 1.161, 7.406], [8.194, 6.815, 6.326], [3.628, 3.622, 5.6], [8.135, 2.38, 6.917], [1.615, 8.984, 12.214], [0.884, 2.815, 6.184], [3.536, 6.479, 7.462], [10.158, 1.288, 8.954], [1.424, 10.497, 6.263], [8.848, 4.271, 8.43], [2.868, 0.084, 5.527], [5.616, 8.594, 6.021], [0.037, 1.704, 11.376], [0.703, 9.109, 5.944], [8.549, 2.5, 16.73], [4.022, 1.291, 11.927], [7.058, 8.91, 9.777], [10.112, 3.799, 6.096], [4.051, 2.496, 9.639], [3.902, 6.315, 9.081], [1.507, 2.741, 7.7], [4.298, 7.742, 9.76], [1.397, 6.308, 12.338], [1.223, 7.752, 13.158], [1.782, 3.916, 11.145], [3.465, 0.629, 20.29], [6.233, 1.328, 17.947], [10.478, 0.424, 22.457], [8.731, 9.807, 22.17], [10.486, 0.518, 20.433], [6.979, 9.485, 23.982], [8.73, 7.084, 21.978], [8.726, 1.834, 21.971], [7.095, 9.773, 18.302], [8.863, 0.355, 18.27], [4.556, 3.248, 19.352], [5.228, 8.338, 23.559], [1.318, 4.951, 18.272], [6.348, 3.836, 17.05], [1.727, 8.34, 23.563], [1.727, 4.561, 22.173], [8.772, 8.336, 15.83], [5.228, 9.808, 22.168], [8.727, 3.085, 23.557], [7.195, 3.005, 19.84], [8.729, 4.559, 22.171], [10.734, 8.225, 19.744], [8.788, 6.688, 19.809], [3.479, 1.793, 23.926], [3.483, 7.044, 23.935], [5.341, 6.311, 18.283], [6.978, 5.673, 22.462], [1.443, 7.597, 17.462], [10.222, 4.231, 17.376], [1.919, 7.801, 14.627], [5.226, 4.56, 22.172], [6.975, 7.045, 23.93], [6.977, 1.793, 23.925], [3.389, 5.895, 20.297], [2.98, 8.313, 19.515], [5.224, 7.085, 21.975], [0.423, 10.061, 15.776], [5.226, 1.834, 21.971], [10.474, 1.792, 23.93], [1.727, 9.809, 22.17], [3.478, 0.424, 22.456], [1.725, 7.087, 21.98], [10.509, 5.74, 20.378], [10.466, 0.997, 17.085], [8.729, 8.337, 23.561], [4.84, 7.375, 19.863], [3.477, 9.486, 23.983], [1.724, 1.836, 21.973], [5.226, 3.085, 23.557], [10.48, 9.484, 23.986], [10.475, 7.042, 23.939], [1.598, 6.661, 19.368], [10.477, 5.675, 22.465], [8.791, 1.717, 19.837], [1.726, 3.087, 23.559], [6.98, 0.422, 22.455], [3.477, 5.675, 22.464], [8.102, 8.426, 13.979], [5.366, 9.186, 19.122], [1.552, 0.279, 18.159], [7.057, 0.404, 20.29], [6.125, 4.448, 18.967], [5.275, 1.471, 19.847], [1.497, 9.776, 19.852], [6.977, 4.233, 23.984], [6.883, 5.949, 20.353], [7.962, 8.038, 18.622], [10.192, 2.757, 18.924], [8.586, 5.294, 18.358], [10.477, 4.232, 23.987], [0.275, 7.851, 15.903], [3.476, 4.233, 23.986], [9.293, 5.124, 13.698], [8.756, 0.028, 11.089], [6.691, 9.862, 13.944], [5.88, 6.955, 11.461], [10.138, 7.731, 13.66], [7.255, 6.567, 16.627], [5.408, 3.674, 11.248], [2.036, 3.09, 19.785], [0.67, 2.686, 16.411], [2.12, 8.742, 9.937], [7.144, 6.783, 14.079], [3.426, 9.125, 17.02], [3.904, 5.365, 12.037], [2.114, 0.759, 13.85], [10.054, 5.811, 16.004], [6.238, 9.509, 16.486]]}, "run_times": ["melt and quench of 2 cells with the learned potential PET-MAD, 64 runs (160 atoms): 2,636 to 7,212 s each on 4 vCPUs (AMD EPYC, Intel Xeon).", "r²SCAN relaxation, 127 runs (160 atoms): 93 to 1,221 s each on 16 vCPUs (AMD EPYC, Intel Xeon).", "HSE06 single point, 4 runs (160 atoms): 686 to 1,504 s each on 16 vCPUs (AMD EPYC, Intel Xeon)."]}